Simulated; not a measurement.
{"formula": "Ba2CuTeO6", "space_group": "C2/m", "property": "the electronic and static permittivities, Born charges and optical vibrations at Γ", "method": {"name": "the dielectric response, starting from the crystal as relaxed in BLYP", "program": "our DFT code", "run_in": "BLYP", "as_run": ["Our DFT code calculated the response to a field and the vibrations at Γ by perturbation theory in BLYP, for the relaxed crystal, in its magnetic order and averaged over that order's domains."], "by_quantity": ["birefringence: BLYP, of the electrons alone, at long wavelengths; in size", "refractive index: BLYP, of the electrons alone, at long wavelengths"], "in_general": "Perturbation theory gives the electronic permittivity and, except in most magnets, the Born charges. Where it can't take the ground state's functional, another stands in. Harmonic vibrations give the ions' part. Against measurements, r²SCAN's electronic permittivity was typically 5% off (HSE06's 2%), at worst 31% high or 66% low, and the top frequency 3%. Across 120 crystals, r²SCAN's static permittivity was typically 4% off below 20, and 21% above. Our DFT code gives the electrons' response and force constants. A repeat uses VASP. Our own scripts take slopes where runs give only forces or Berry phases, impose symmetry and sum rules, find the modes, and apply Gonze and Lee's formulas.", "caveats": ["In our tests r²SCAN's ε∞ was 7% above measurement in GaAs, but 29% in Cu₂O, whose band edge has d states."]}, "notes": ["Our DFT code calculated the response to a field and the vibrations at Γ by perturbation theory in BLYP, for the relaxed crystal, in its magnetic order and averaged over that order's domains."], "caution": "Some of these results are doubtful; see the notes after them.", "structure": {"cell": {"a": 11.195, "b": 5.77, "c": 10.295, "beta": 104.48}, "sites": [["Ba", "4i", 0.1367, 0, 0.4009], ["Ba", "4i", 0.2752, 0, 0.8513], ["Cu", "4i", 0.4222, 0, 0.2095], ["Te", "2a", 0, 0, 0], ["Te", "2d", 0, 0.5, 0.5], ["O", "4i", 0.141, 0, 0.1547], ["O", "4i", 0.3575, 0, 0.5826], ["O", "8j", 0.0926, 0.2477, 0.9245], ["O", "8j", 0.081, 0.2693, 0.6364]], "relaxed_in": "BLYP", "starting_structure": "a calculated one from the Open Quantum Materials Database"}, "values": {"electronic_permittivity": 5.54, "static_permittivity": 16.4, "refractive_index": 2.353, "birefringence": 0.575, "lowest_optical_vibration_at_Γ_in_cm⁻¹": 40, "highest_vibration_at_Γ_without_the_longitudinal_shift_in_cm⁻¹": 604, "highest_vibration_at_Γ_with_the_longitudinal_shift_in_cm⁻¹": 621}, "notes_on_the_results": {"notes": ["Electronic permittivity ε∞, with the ions held: 6.17 along b, and from 3.91 to 6.52 in the plane of a and c, with a mean of 5.54. Well below the gap and above the vibrations, the mean gives a refractive index of 2.353, and the birefringence is 0.575. In BLYP, whose gaps are usually too narrow, the least direct gap is only 0.80 eV, so the index and the figures that follow from it may be too large. In our tests r²SCAN's ε∞ was 7% above measurement in GaAs, but 29% in Cu₂O, whose band edge has d states.", "Born charges in e, as means over directions, with their range over an element's sites: Ba +2.80 to +2.81, Cu +1.63, Te +4.25 to +5.59, O −2.32 to −1.85.", "Static permittivity, with the ions free and the cell held: 18.5 along b, and from 13.0 to 17.6 in the plane of a and c, with a mean of 16.4. Of the 10.8 that the ions add to the mean, 1.85 comes from the vibration at 97 cm⁻¹ (kinetic energy 53% Ba, 21% Te and 19% O), 1.38 from that at 115 cm⁻¹ (44% Ba, 29% Cu, 15% O and 12% Te) and 1.19 from that at 83 cm⁻¹ (70% Ba, 13% Te and 10% O). The polar vibrations' mean frequency, weighted by what each adds and taken over inverse squares, is 131 cm⁻¹. That leaves out those under 83 cm⁻¹, which together add only 0.09.", "Optical vibrations at Γ, without the longitudinal shift, run from 40 to 604 cm⁻¹, and number 57. The lowest one's kinetic energy is 57% Ba, 25% Te and 17% O, and the highest one's 99% O. With the field that a long polar wave brings, the highest frequency in any direction is 621 cm⁻¹, and that vibration's kinetic energy is 85% O and 14% Te."], "on_the_method": {"caveats": ["In BLYP, whose gaps are usually too narrow, the least direct gap is only 0.80 eV, so the index and the figures that follow from it may be too large."]}}, "run_times": {"this_calculation": ["Our DFT code, BLYP DFPT Γ-point phonons, permittivity and Born charges with their ground state (40 atoms, 72 k-points, 288-point k-mesh for the field's response in a reduced basis, spin-polarised): 4.7 h on 32 vCPUs (AMD EPYC)."]}}